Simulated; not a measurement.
{"formula": "La4IrO7", "space_group": "C2/m", "property": "magnetic ground state among collinear orders", "method": {"name": "r²SCAN", "program": "dft", "known_error": "On oxides and halides that come out as metals without a U in our tests, it told rightly whether a magnet has a net moment or is an antiferromagnet in 25 of 44, and gave moments to 32 of 38 that have no magnetic order. Its competing phases and elements may have used one too. Put on one zero, their energies agreed within 0.13 meV per atom in nine of ten, but about one magnetic run in fifty ended in another state."}, "notes": ["The moments are spins alone, and a site's is that within a sphere whose radius is about 0.4 of its atom's shortest bond.", "A label such as O1 counts that element's sites, in the structure's order.", "The values with spin–orbit coupling rest on a further run, with no atom moved and the spins started along c. All the others leave it out.", "The polarisation is averaged over about 0.1 eV.", "Without a U, r²SCAN can turn an insulating oxide or halide with moments into a metal.", "r²SCAN can give a metal moments that are too large, or that the real one lacks, and can choose the wrong order."], "caution": "Some of these results are doubtful; see the notes after them.", "structure": {"cell": {"a": 13.613, "b": 3.939, "c": 9.494, "beta": 132.93}, "sites": [["La", "4i", 0.2488, 0, 0.8387], ["La", "4i", 0.4156, 0, 0.6133], ["Ir", "2a", 0, 0, 0], ["O", "2b", 0, 0.5, 0], ["O", "4i", 0.0911, 0, 0.895], ["O", "4i", 0.2044, 0, 0.5563], ["O", "4i", 0.3736, 0, 0.3107]], "relaxed_in": "r²SCAN", "starting_structure": "a calculated one from the Alexandria database"}, "values": {"magnetic_order": "ferromagnetic", "kind_of_order_is_decided_in_this_method": false, "net_moment_μB_per_formula_unit": 0.33, "magnetisation_T": 0.021, "site_moments_μB": {"Ir": 0.17, "O1": 0.08}, "spin_polarisation_at_fermi_level_percent": 26, "with_spin_orbit": {"sizes_of_spin_moments_μB": {"Ir": 0.12}, "net_spin_moment_μB_per_formula_unit": 0.25}, "without_it_on_the_same_k_points": {"sizes_of_spin_moments_μB": {"Ir": 0.27}, "net_spin_moment_μB_per_formula_unit": 0.55}, "list_of_orders": [{"order": "parallel spins", "energy_meV_per_magnetic_atom": 0}, {"order": "spins opposed in all of the Ir–Ir pairs at 7.09 Å and all at 7.23 Å (0.3 μB on Ir)", "energy_meV_per_magnetic_atom": 0.0}, {"order": "spins opposed in all of the Ir–Ir pairs at 7.09 Å and none at 7.23 Å (0.3 μB on Ir)", "energy_meV_per_magnetic_atom": 0.1}, {"order": "spins opposed in none of the Ir–Ir pairs at 7.09 Å and all at 7.23 Å (0.3 μB on Ir)", "energy_meV_per_magnetic_atom": 0.1}]}, "ground_state": {"method": "r²SCAN", "program": "dft", "energy_above_hull_meV_per_atom": 60}, "notes_on_the_results": {"notes": ["By their coarse meshes of k-points, the list's energies can be several meV off.", "The magnetic order is undecided, since the lowest states are too close to rank with confidence. One of them has opposed spins and no net moment, and the values are for another. The pairs that O bridges at over 140° are Ir–O–Ir at 3.94 Å (180°).", "This is the lowest state found from six collinear starts. The list's distances and energies, per Ir, are from rougher runs with fewer k-points, on the structure relaxed from parallel spins. With the full k-points, and relaxed only where that promised a gain, the best other state lies within 0.1 meV per Ir of it. The list leaves out the state without moments, which lies at +8.1.", "The ground state's Fermi level lies about 0.6 eV below a gap of about 1.1 eV, with 1 hole between them for every 12 atoms.", "Its states at the Fermi level have no value with spin–orbit coupling, since the ground state and the further runs with it and without it don't all have the same net moment, which may or may not be the coupling's doing."]}}